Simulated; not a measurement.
{"formula": "Ca2MgRu2", "space_group": "Immm", "property": "Mössbauer parameters", "of": {"nucleus": "99Ru"}, "method": {"name": "r²SCAN", "program": "dft", "known_error": "In our tests its isomer shifts missed 11 measured ones by 0.06 mm/s on average, of a range of 1.9."}, "notes": ["The parameters are for atoms at rest. Velocities are for the γ ray of 89.4 keV. The coupling is eQVzz, for the excited level's tabulated quadrupole moment Q of +231 mb (Stone, IAEA, INDC(NDS)-0833, 2021).", "The isomer shift is against Ru metal, from the density at the nucleus by a straight line that is fitted to the measured shifts of 11 sites. Four of those are complex ions, which we calculated in salts of our own choice. We haven't compared this nucleus's calculated couplings with measured ones."], "structure": {"cell": {"a": 4.689, "b": 4.959, "c": 9.393}, "sites": [["Ca", "4i", 0, 0, 0.2994], ["Mg", "2b", 0, 0.5, 0.5], ["Ru", "4g", 0, 0.2585, 0]], "relaxed_in": "r²SCAN", "starting_structure": "a calculated one from the Alexandria database"}, "values": {"sites": {"Ru": {"isomer_shift_mm_per_s": 0.15, "quadrupole_coupling_mm_per_s": 1.48, "Vzz_1e21_V_per_m2": 19.0, "asymmetry": 0.05, "Vzz_axis": "along b (towards a neighbouring Ru)"}}}, "ground_state": {"method": "r²SCAN", "program": "dft", "energy_above_hull_meV_per_atom": 68, "magnetic_order": "none"}, "notes_on_the_results": {"notes": ["By Löwdin's projections, Ru's d orbitals hold 7.67 electrons, and dxy + dx²−y² − (dxz + dyz)/2 − dz² is +0.65, with z along the axis of Vzz. These counts move charge from anions to cations, so they compare only between sites with like neighbours, and to about 0.03 electron. A positive imbalance makes Vzz more positive, but uneven p orbitals, which aren't counted, often outweigh it."]}, "run_times": {"this_property": ["r²SCAN single point with electric field gradients (5 atoms, 3,888 k-points): 10 s on 16 vCPUs (AMD EPYC).", "r²SCAN single point with electric field gradients (5 atoms, 2,000 k-points): 38 s on 4 vCPUs (Intel Xeon).", "r²SCAN single point (5 atoms, 864 k-points): 27 s on 4 vCPUs (Intel Xeon).", "Together these used 7.0 vCPU-minutes."]}}